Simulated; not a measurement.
{"formula": "Tl2NpBr6", "space_group": "P-31m", "property": "relaxed structure and formation energy", "method": {"name": "r²SCAN+rVV10", "program": "dft", "known_error": "On compounds of Pa to Cm in our tests, with or without rVV10, it missed over 50 measured formation enthalpies by 0.07 to 0.08 eV per atom and 147 volumes by 2.2% on average."}, "notes": ["A learned potential took the relaxation's first steps, and DFT finished it. No distortion of lower symmetry was looked for, except any that an order of spins or orbitals brings, so the crystal may be unstable against one.", "The hull is built from a list of measured and predicted phases of these elements, in the same method. Most of those were relaxed by a learned potential and then loosely by DFT, which in a few left the potential's cell as it was.", "In our tests the cohesive energies of Th to Cm missed by up to 1 eV per atom.", "Without spin–orbit coupling, which lowers free atoms of Tl, Pb, Bi and Po, the cohesive energy is too high.", "The formation energy is relative to hcp Tl, α-Np and solid Br₂.", "A partly filled 5f shell has several states in r²SCAN, and a calculation can end in one that is up to 0.1 eV per atom above the lowest, with another gap and another ranking of the magnetic orders.", "The moments on neptunium are the spins alone, without the orbital moment, which opposes the spin and is usually as large or larger. The real moments on neptunium, and their order, may be quite different, or they may vanish.", "Neptunium has no stable isotope, so this crystal is radioactive.", "r²SCAN+rVV10 can choose the wrong magnetic order, or give one to a crystal that really has none."], "caution": "Some of these results are doubtful; see the notes after them.", "values": {"formation_energy_eV_per_atom": -1.326, "energy_above_hull_meV_per_atom": 53, "cohesive_energy_eV_per_atom": 3.38, "band_gap_eV": 1.18, "gap_is_direct": true, "least_direct_gap_eV": 1.18, "density_g_per_cm3": 5.37, "volume_Å3_per_atom": 38.66, "magnetic_order": "ferromagnetic", "kind_of_order_is_decided_in_this_method": false, "net_moment_μB_per_formula_unit": 3.0, "dimensions_of_bonding": 2, "is_polar": false, "nearest_neighbours_Å": {"Np–Br": 2.77, "Tl–Br": 3.28}, "neighbours": {"Tl": "6 Br at 3.28 Å [TlBr₆ octahedron, angles 73 to 99°]", "Np": "6 Br at 2.77 Å [NpBr₆ octahedron]", "Br": "1 Np at 2.77 Å and 2 Tl at 3.28 Å"}, "lowest_mixture_of_other_formulas": [{"formula": "Tl2NpBr5", "space_group": "Pnma", "share_of_atoms": 0.711, "formation_energy_eV_per_atom": -1.484, "structure_is_by_analogy": true}, {"formula": "TlBr3", "space_group": "C2/m", "share_of_atoms": 0.178, "formation_energy_eV_per_atom": -0.577, "structure_is_by_analogy": true}, {"formula": "NpBr4", "space_group": "I4_1/a", "share_of_atoms": 0.111, "formation_energy_eV_per_atom": -1.599, "structure_is_by_analogy": true}], "energy_above_that_mixture_meV_per_atom": 10}, "structure": {"cell": {"a": 7.977, "c": 6.314}, "sites": [["Tl", "2c", "1/3", "2/3", 0], ["Np", "1a", 0, 0, 0], ["Br", "6k", 0.2849, 0, 0.2511]], "relaxed_in": "r²SCAN+rVV10", "before_relaxation": {"source": "a calculated one, made by putting other elements into a structure from the Materials Project or the Crystallography Open Database and relaxing it with the learned potential PET-OMat", "space_group": "P-31m", "cell": {"a": 8.183, "c": 7}, "sites": [["Tl", "2c", "1/3", "2/3", 0], ["Np", "1a", 0, 0, 0], ["Br", "6k", 0.2803, 0, 0.226]]}}, "notes_on_the_results": {"notes": ["Through its 6 Br, Tl shares edges with 3 Tl and 3 Np. Through its 6 Br, Np shares edges with 6 Tl.", "The strongest bonds, judged by their lengths, form layers, and the shortest contact between those is Br–Br at 3.88 Å.", "The crystal lies 53 meV per atom above another structure of this formula, one from Alexandria in space group P2_1/c. That structure has a formation energy of −1.379 eV per atom and 34.1 Å³ per atom, and is listed with 18 atoms in its primitive cell. On its own mesh of k-points, that structure's gap is 1.6 eV in r²SCAN+rVV10 (a full calculation may find another magnetic order, and a gap that differs by about 1 eV).", "The magnetic order is undecided, since the states that were compared may fill their orbitals differently.", "The band gap is direct, at A. Both edges of the gap belong to the majority spin. r²SCAN puts the filled 5f levels of neptunium too high and the empty ones too low, so the real gap may be much wider than r²SCAN's, as it was by 1.5 to 2 eV in our tests of three dioxides. The calculation leaves out spin–orbit coupling, which may narrow its gap. In our tests on 202 insulators with thallium, it took 0.15 eV off the gap in the median, and up to 1.0.", "Its bands and formation energy have no values with spin–orbit coupling, since the further runs for that didn't find the crystal's gap again, even without the coupling. In r²SCAN+rVV10 their gaps are 1.12 eV with it and 1.36 eV without it, on their own k-mesh."]}, "run_times": {"relaxation_and_ground_state": ["r²SCAN+rVV10 single point, 7 runs: from 23 s (9 atoms, 24 k-points, light settings) to 57 s (18 atoms, 12 k-points, spin-polarised, light settings) on 4 vCPUs, summing to 4.8 min.", "r²SCAN+rVV10 single point, 4 runs (18 atoms, spin-polarised): from 12 s (32 k-points, light settings) to 2.3 min (75 k-points) on 16 vCPUs, summing to 3.8 min.", "r²SCAN+rVV10 relaxation, 6 runs (spin-polarised): from 57 s (9 atoms, 150 k-points, 2 steps) to 6.0 min (18 atoms, 18 k-points, 6 steps) on 16 vCPUs, summing to 15 min.", "r²SCAN+rVV10 relaxation (18 atoms, 75 k-points, spin-polarised, 5 steps): 4.0 min on 32 vCPUs (AMD EPYC).", "r²SCAN+rVV10 single point with band energies, 2 runs (9 atoms, 150 k-points, spin-polarised): 36 s (bands at 45 k-points) and 36 s (bands at 16 k-points) on 16 vCPUs (AMD EPYC).", "r²SCAN+rVV10 single point with band energies (9 atoms, 24 k-points, bands at 12 k-points, spin-polarised): 57 s on 4 vCPUs (Intel Xeon).", "r²SCAN+rVV10+SOC single point with band energies (9 atoms, 24 k-points, bands at 12 k-points): 95 s on 16 vCPUs (AMD EPYC).", "Together these used 8.2 vCPU-hours."]}}